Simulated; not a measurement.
{"material": "amorphous SiO₂/largely crystalline HfO₂ with an oxide layer of 50% Sc and 50% Te", "family": "dipole layers between amorphous silica and largely crystalline hafnia", "design": {"dopant": "Sc", "codopant": "Te", "share": 50}, "added_cations_1e14_per_cm2": {"Sc": 3.63, "Te": 3.63}, "method": "Learned potentials made this structure. NEP89 quenched the two films, and PET-MAD relaxed them, and then, with every mass set to 25 u, melted the middle of the stack at 5000 K, held it at 3200 K for 4.5 ps, cooled it to 1400 K in 9 ps and then to 100 K, and relaxed it. r²SCAN at 500 eV (PAW, Γ point, dipole correction) then relaxed it for up to 12 steps, towards 0.12 eV/Å. Atoms tagged 0 stayed where the potentials put them, and those tagged 2 moved as one body. The undoped stacks' and crystalline oxides' values were calculated beforehand in the DFT code, with the same PAW files. A threshold shift is the vacuum step of a blank, which is the same stack with a layer of HfO₂, less this stack's.", "check_against_measurements": "This method missed its check: for six elements, differences between mean shifts were 0.32 V off, where 0.25 was allowed and predicting no change gives 0.44. That supports a large change's direction, and not its size. The other quantities are unchecked. Measured with Sc alone, in other stacks: −0.05 V for a whole film of its oxide, with fixed charge taken out (Adachi et al., ECS Transactions 11(4), 157, 2007). No measured shift was compared for Te.", "limits": "There is no silicon channel, gate metal or fixed charge, and the layer was put at the interface by hand. The potentials have no explicit long-range electrostatics. PET-MAD's energies favour large dipoles more than r²SCAN's do, so it probably exaggerates differences between layers. The slab's free faces can set its gap. The melt's height is fixed by an assumed volume for each oxide, which the added thickness mostly repeats.", "note": "This is one small glass. Its step scatters from glass to glass by 0.6 to 1.2 V, depending on the layer, so only the mean of many is a prediction. A state's shares are as the DFT code divides it among the atoms, and another division would give other shares.", "zero_of_the_shifts": "The blank only adds HfO₂ to HfO₂, which should shift nothing, yet its vacuum step lies 0.26 ± 0.05 V from that of the stack with no layer, for an unknown cause. So the zero of these shifts is unsure by about that much, and those from the blank were mostly more negative than the measured ones.", "threshold_shift_of_all_cells_V": {"mean": -0.511, "standard_error": 0.065, "cells": 126, "mean_from_the_stack_with_no_layer": -0.248}, "r2SCAN": {"vacuum_step_hafnia_less_silica_eV": -0.58, "slab_gap_eV": 3.466, "highest_filled_state_shares": {"Si": 0.0, "O": 0.95, "Hf": 0.05, "Sc": 0.0, "Te": 0.0}, "lowest_empty_state_shares": {"Si": 0.03, "O": 0.44, "Hf": 0.03, "Sc": 0.03, "Te": 0.47}, "threshold_shift_V": -0.964, "largest_force_left_eV_per_angstrom": 0.134, "dopants": {"Sc": {"effective_coordination_number": 4.66, "oxygen_bond_angstrom": 2.076, "share_of_its_oxygens_on_Si": 0.21, "share_of_its_oxygens_on_Hf": 0.79}, "Te": {"effective_coordination_number": 3.14, "oxygen_bond_angstrom": 1.905, "share_of_its_oxygens_on_Si": 0.23, "share_of_its_oxygens_on_Hf": 0.69}}, "Si_O_Si_bridges": 44, "oxygens_on_one_Si": 8, "O_O_bonds": 0}, "structure_from_the_learned_potentials": {"cell_angstrom": [10.5, 10.5, 29.0], "elements": "Si O Si Si Si O O O O Si O O Si O O O O O Si O O Si O O Si Si O Si O Si O O O O Si O O Si O Si O O O Si Si O Si Si Si O Si O O O Si O O O O O O O O Si O O O O O Si O O Hf O Hf O O O O O O Hf O O O Hf Hf O Hf O O Hf Hf Hf O O Hf O Hf O O Hf Hf Hf O Hf O O O Hf O O Hf Hf Hf O O O O O O Hf O O Hf O O O O O O O O O O Hf O O Hf Hf O O O O Sc Te O O Te O Sc Sc O Te O O O Te O O O O O O O Sc", "tags": "0000100111000100000111001101100111011011100001101100001110011011110010002212121222122121222221112111211221222211221221211221112222211111121111111111111111111111111111", "positions_angstrom": [[8.664, 9.329, 6.107], [10.185, 8.838, 6.046], [7.684, 6.596, 5.96], [7.259, 2.282, 8.386], [8.876, 8.308, 11.057], [2.057, 10.131, 6.028], [5.978, 1.662, 7.592], [2.534, 5.936, 11.311], [4.659, 7.434, 11.775], [2.81, 2.381, 8.898], [9.453, 3.037, 5.113], [3.985, 9.291, 7.503], [4.941, 5.082, 6.133], [10.152, 0.131, 9.294], [10.035, 4.465, 7.362], [1.264, 8.725, 8.091], [8.048, 9.364, 7.627], [1.68, 3.224, 8.159], [7.469, 8.053, 8.426], [3.289, 9.502, 12.512], [3.58, 7.308, 9.347], [1.804, 10.01, 12.163], [6.226, 5.941, 5.617], [8.746, 0.332, 5.496], [5.243, 4.367, 9.054], [3.925, 6.47, 10.696], [8.416, 2.32, 7.27], [9.059, 0.701, 10.389], [4.17, 3.176, 9.147], [5.539, 1.998, 6.046], [4.389, 0.881, 5.776], [8.67, 7.619, 12.474], [10.278, 8.124, 10.231], [7.808, 1.403, 9.623], [3.386, 0.126, 6.817], [2.262, 1.907, 10.318], [0.551, 4.967, 9.839], [2.026, 5.938, 5.98], [8.602, 9.899, 11.25], [4.668, 9.081, 11.729], [6.738, 3.709, 9.006], [6.88, 1.986, 5.123], [7.811, 8.13, 5.358], [4.512, 8.522, 8.804], [0.859, 4.606, 8.276], [9.557, 1.65, 11.597], [2.371, 2.428, 11.807], [1.22, 8.806, 6.47], [1.091, 5.174, 11.376], [5.0, 5.291, 10.359], [9.922, 4.499, 5.733], [8.8, 5.603, 5.338], [1.813, 5.718, 7.581], [5.887, 7.891, 8.285], [4.796, 2.447, 13.585], [1.458, 3.712, 12.012], [5.868, 9.723, 12.566], [4.932, 5.23, 7.736], [3.539, 5.602, 5.514], [1.722, 9.76, 10.566], [1.266, 3.755, 17.36], [0.9, 5.006, 5.217], [4.715, 9.482, 10.133], [0.615, 9.303, 9.474], [7.757, 7.847, 9.982], [8.159, 10.145, 14.063], [4.967, 3.49, 5.822], [1.839, 7.519, 5.727], [3.9, 2.701, 12.251], [8.409, 1.913, 5.699], [7.998, 6.759, 7.574], [3.024, 1.074, 8.06], [6.34, 5.216, 22.361], [7.452, 3.466, 22.071], [4.83, 10.248, 19.823], [10.173, 10.464, 21.873], [0.827, 1.722, 20.225], [7.782, 1.717, 23.885], [9.213, 7.752, 18.389], [4.974, 1.713, 23.837], [10.172, 3.459, 21.869], [3.676, 10.463, 23.46], [10.086, 5.0, 15.306], [2.204, 10.462, 22.068], [7.454, 10.468, 22.071], [2.231, 8.932, 18.371], [1.088, 1.713, 22.35], [1.087, 5.042, 20.126], [1.09, 8.713, 22.353], [2.532, 8.714, 23.883], [2.531, 1.716, 23.876], [8.928, 3.463, 23.458], [1.09, 5.212, 22.351], [9.859, 3.356, 19.782], [6.236, 5.215, 20.316], [3.324, 5.264, 16.501], [6.341, 8.717, 22.359], [4.081, 5.522, 19.163], [10.292, 6.807, 19.635], [3.146, 3.174, 19.122], [4.924, 10.466, 21.877], [5.461, 7.012, 19.582], [10.238, 3.149, 16.087], [8.927, 10.466, 23.46], [7.784, 5.214, 23.887], [1.852, 1.78, 18.322], [10.226, 1.714, 23.829], [4.974, 5.215, 23.836], [2.202, 6.963, 22.069], [6.338, 1.716, 22.36], [8.306, 3.051, 16.827], [3.284, 9.328, 16.7], [3.676, 6.962, 23.461], [3.674, 3.463, 23.46], [9.977, 0.099, 19.546], [10.171, 6.962, 21.869], [4.974, 8.713, 23.833], [6.052, 1.911, 16.077], [2.531, 5.213, 23.882], [8.989, 2.629, 13.982], [5.82, 1.697, 20.155], [8.93, 6.964, 23.461], [7.784, 8.72, 23.887], [0.83, 10.386, 18.061], [2.302, 5.095, 18.424], [0.204, 1.31, 15.239], [4.923, 6.964, 21.876], [10.226, 5.211, 23.826], [4.923, 3.464, 21.878], [2.203, 3.465, 22.065], [10.226, 8.709, 23.829], [4.218, 1.14, 14.346], [0.666, 8.799, 20.148], [8.381, 7.599, 15.272], [1.458, 6.964, 18.308], [9.273, 6.236, 13.991], [9.146, 5.116, 19.4], [7.452, 6.967, 22.076], [4.719, 0.168, 16.284], [4.977, 3.681, 19.797], [3.001, 1.45, 16.664], [6.24, 8.795, 20.296], [8.379, 10.284, 18.333], [6.395, 7.263, 17.921], [9.72, 0.615, 13.487], [6.58, 3.668, 16.364], [10.238, 2.16, 18.067], [8.591, 1.814, 20.008], [2.894, 4.845, 14.766], [4.539, 3.84, 14.483], [2.138, 1.293, 14.921], [7.276, 1.439, 18.513], [0.573, 9.587, 13.072], [7.99, 3.358, 12.602], [3.026, 0.291, 19.215], [3.872, 8.387, 19.426], [0.08, 5.794, 12.442], [6.979, 8.702, 14.003], [6.367, 2.48, 13.199], [6.179, 3.412, 18.198], [7.752, 5.012, 13.553], [5.669, 0.145, 18.045], [1.823, 1.152, 12.681], [6.156, 9.372, 15.633], [1.827, 3.292, 14.796], [7.806, 8.415, 17.265]]}, "structure_after_r2SCAN": {"cell_angstrom": [10.5, 10.5, 29.0], "elements": "Si O Si Si Si O O O O Si O O Si O O O O O Si O O Si O O Si Si O Si O Si O O O O Si O O Si O Si O O O Si Si O Si Si Si O Si O O O Si O O O O O O O O Si O O O O O Si O O Hf O Hf O O O O O O Hf O O O Hf Hf O Hf O O Hf Hf Hf O O Hf O Hf O O Hf Hf Hf O Hf O O O Hf O O Hf Hf Hf O O O O O O Hf O O Hf O O O O O O O O O O Hf O O Hf Hf O O O O Sc Te O O Te O Sc Sc O Te O O O Te O O O O O O O Sc", "tags": "0000100111000100000111001101100111011011100001101100001110011011110010002212121222122121222221112111211221222211221221211221112222211111121111111111111111111111111111", "positions_angstrom": [[8.664, 9.329, 6.107], [10.185, 8.838, 6.046], [7.684, 6.596, 5.96], [7.259, 2.282, 8.386], [8.901, 8.317, 11.001], [2.057, 10.131, 6.028], [5.978, 1.662, 7.592], [2.644, 5.836, 11.269], [4.722, 7.416, 11.763], [2.812, 2.385, 8.9], [9.453, 3.037, 5.113], [3.985, 9.291, 7.503], [4.941, 5.082, 6.133], [10.227, 0.159, 9.282], [10.035, 4.465, 7.362], [1.264, 8.725, 8.091], [8.048, 9.364, 7.627], [1.68, 3.224, 8.159], [7.469, 8.053, 8.426], [3.418, 9.509, 12.509], [3.594, 7.306, 9.354], [1.936, 10.005, 12.136], [6.226, 5.941, 5.617], [8.746, 0.332, 5.496], [5.263, 4.36, 9.042], [4.004, 6.453, 10.678], [8.416, 2.32, 7.27], [9.099, 0.708, 10.355], [4.174, 3.184, 9.135], [5.539, 1.998, 6.046], [4.389, 0.881, 5.776], [8.731, 7.66, 12.442], [10.324, 8.148, 10.22], [7.849, 1.439, 9.618], [3.386, 0.126, 6.817], [2.255, 1.927, 10.318], [0.571, 4.954, 9.834], [2.026, 5.938, 5.98], [8.561, 9.89, 11.104], [4.781, 9.058, 11.724], [6.756, 3.717, 8.974], [6.88, 1.986, 5.123], [7.811, 8.13, 5.358], [4.512, 8.522, 8.804], [0.859, 4.606, 8.276], [9.653, 1.627, 11.558], [2.427, 2.438, 11.809], [1.22, 8.806, 6.47], [1.174, 5.154, 11.341], [5.093, 5.303, 10.335], [9.922, 4.499, 5.733], [8.8, 5.603, 5.338], [1.813, 5.718, 7.581], [5.887, 7.891, 8.285], [5.001, 2.666, 13.379], [1.455, 3.696, 12.036], [6.023, 9.658, 12.53], [4.932, 5.23, 7.736], [3.539, 5.602, 5.514], [1.822, 9.75, 10.538], [1.442, 4.17, 17.514], [0.9, 5.006, 5.217], [4.774, 9.472, 10.129], [0.667, 9.325, 9.48], [7.791, 7.772, 9.96], [8.382, 10.236, 13.867], [4.967, 3.49, 5.822], [1.839, 7.519, 5.727], [3.96, 2.815, 12.12], [8.409, 1.913, 5.699], [7.998, 6.759, 7.574], [3.024, 1.074, 8.06], [6.935, 5.68, 22.042], [8.047, 3.93, 21.752], [5.44, 10.713, 19.503], [10.768, 10.928, 21.554], [1.41, 2.178, 19.918], [8.377, 2.181, 23.566], [9.777, 8.404, 18.278], [5.568, 2.178, 23.518], [10.767, 3.923, 21.55], [4.271, 10.927, 23.141], [10.548, 5.173, 15.152], [2.799, 10.927, 21.749], [8.048, 10.932, 21.752], [2.741, 9.35, 18.12], [1.683, 2.177, 22.031], [1.657, 5.545, 19.879], [1.685, 9.177, 22.034], [3.127, 9.178, 23.564], [3.126, 2.18, 23.557], [9.523, 3.928, 23.139], [1.685, 5.676, 22.032], [10.564, 3.879, 19.383], [6.802, 5.638, 19.98], [3.516, 5.492, 16.187], [6.936, 9.182, 22.04], [4.632, 5.978, 18.828], [10.85, 7.279, 19.378], [3.667, 3.65, 18.872], [5.519, 10.93, 21.558], [6.025, 7.439, 19.285], [10.629, 3.256, 15.896], [9.522, 10.93, 23.141], [8.379, 5.679, 23.568], [2.442, 2.193, 18.121], [10.821, 2.178, 23.51], [5.569, 5.679, 23.517], [2.797, 7.427, 21.75], [6.933, 2.181, 22.041], [8.649, 3.387, 16.599], [3.52, 9.955, 16.168], [4.271, 7.427, 23.142], [4.269, 3.927, 23.141], [10.481, 0.579, 19.194], [10.766, 7.426, 21.55], [5.569, 9.177, 23.514], [6.41, 2.393, 15.471], [3.126, 5.677, 23.563], [9.212, 2.707, 13.932], [6.422, 2.17, 19.878], [9.525, 7.428, 23.142], [8.379, 9.184, 23.568], [1.406, 10.81, 17.748], [2.822, 5.537, 18.159], [0.534, 1.347, 15.138], [5.518, 7.428, 21.557], [10.821, 5.676, 23.507], [5.518, 3.928, 21.559], [2.798, 3.929, 21.746], [10.821, 9.173, 23.51], [4.508, 1.306, 14.115], [1.39, 9.243, 19.839], [8.78, 7.82, 15.198], [1.977, 7.404, 17.995], [9.55, 6.38, 13.958], [9.721, 5.612, 19.112], [8.047, 7.431, 21.758], [5.234, 0.644, 16.019], [5.507, 4.141, 19.504], [3.558, 1.952, 16.469], [6.812, 9.245, 19.962], [8.832, 10.772, 18.078], [7.001, 7.593, 17.648], [10.002, 0.713, 13.464], [6.97, 4.063, 16.027], [10.661, 2.333, 17.752], [9.231, 2.336, 19.719], [2.973, 4.91, 14.53], [4.693, 4.072, 14.223], [2.504, 1.007, 15.047], [7.875, 1.991, 18.294], [0.698, 9.556, 13.021], [8.283, 3.5, 12.536], [3.596, 0.696, 18.958], [4.515, 8.854, 18.925], [0.207, 5.9, 12.351], [7.221, 8.797, 13.962], [6.517, 2.757, 12.757], [6.479, 3.714, 17.798], [8.035, 5.068, 13.633], [6.208, 0.737, 17.734], [1.962, 1.134, 12.688], [6.54, 9.654, 15.561], [2.063, 3.3, 14.82], [8.324, 8.861, 17.078]]}, "run_times": ["melt and quench of 2 cells with the learned potential PET-MAD, 64 runs (166 atoms): 2,055 to 4,814 s each on 4 vCPUs (AMD EPYC, Intel Xeon).", "r²SCAN relaxation, 128 runs (166 atoms): 116 to 928 s each on 16 vCPUs (AMD EPYC, Intel Xeon).", "HSE06 single point, 4 runs (166 atoms): 445 to 542 s each on 16 vCPUs (AMD EPYC)."]}